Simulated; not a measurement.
{"series": "Capture at the (+3/+2) level of Ir on a cation's site, in several hosts", "what_changes": "the host", "about": "These values are gathered from the members' own records, and the series may have further members that aren't given here. A pair of members is compared in the methods that have both. The methods disagree on it if two put it in opposite orders, each by more than any stated margin, and it's otherwise too close to tell if one is within that margin. Signs are counted likewise. A percentage is null where the mean size is within the margin. Agreement between methods doesn't show that they're right.", "quantities": [{"quantity": "the level above the valence band, in eV", "methods_and_checks": ["DFT, in supercells of 120 to 224 sites, with the screened hybrid HSE06, r²SCAN with 1/ε∞ of exact exchange (DD-r²SCAN), the middle-range hybrid HISS and plain r²SCAN. Each has its own band edges and its own curves, along the line between the two charges' minima. A small v is a vacancy. HSE06's levels passed their lab check, missing 55 measured ones, mostly in Si, Ge and GaN, by 0.13 eV on average (10% of the gap), while HISS's and r²SCAN's failed it. HSE06's differences within a host missed by 0.14 eV, nearly their own mean size, its only three in oxides were about 0.4 eV too shallow, and no gate oxide or silicon nitride was checked."], "members": [{"member": "Ir_Zn in wurtzite ZnO", "note": "It's outside the gap in r²SCAN.", "HSE06": 0.72, "DD-r²SCAN": 1.01, "HISS": 1.01, "r²SCAN": -0.05}, {"member": "Ir_In in bixbyite In₂O₃", "note": "It lies on site 1 of In's 2 kinds (6 O at a mean 2.18 Å in the crystal). Its own record has further notes. It's outside the gap in r²SCAN.", "HSE06": 0.32, "DD-r²SCAN": 0.7, "HISS": 0.5, "r²SCAN": -0.03}, {"member": "Ir_Ga in crystalline InGaZnO₄, with Ga and Zn ordered in rows", "note": "It's outside the gap in r²SCAN.", "HSE06": 0.07, "DD-r²SCAN": 0.52, "HISS": 0.32, "r²SCAN": -0.45}, {"member": "Ir_Ti in rutile TiO₂", "note": "Its own record has further notes.", "HSE06": 0.41, "DD-r²SCAN": 0.46, "r²SCAN": 0.11}, {"member": "Ir_Zr in monoclinic ZrO₂", "note": "Its own record has further notes. It's outside the gap in r²SCAN.", "HSE06": 0.29, "DD-r²SCAN": 0.69, "HISS": 0.77, "r²SCAN": -0.31}, {"member": "Ir_Al in α-Al₂O₃", "note": "It's outside the gap in r²SCAN.", "HSE06": 0.23, "DD-r²SCAN": 0.97, "HISS": 0.46, "r²SCAN": -0.18}]}, {"quantity": "the mean of the two charges' relaxation energies, in eV", "methods_and_checks": ["DFT, in supercells of 120 to 224 sites, with the screened hybrid HSE06, r²SCAN with 1/ε∞ of exact exchange (DD-r²SCAN), the middle-range hybrid HISS and plain r²SCAN. Each has its own band edges and its own curves, along the line between the two charges' minima. A small v is a vacancy. These missed their lab check: 20 in HSE06, mostly in GaN, were too large by 0.17 eV on average (53% of their mean), as an offset and not a factor, though changes within a host were good to 28%."], "members": [{"member": "Ir_Zn in wurtzite ZnO", "HSE06": 1.14, "DD-r²SCAN": 1.19, "HISS": 1.28, "r²SCAN": 0.87}, {"member": "Ir_In in bixbyite In₂O₃", "note": "It lies on site 1 of In's 2 kinds (6 O at a mean 2.18 Å in the crystal). Its own record has further notes.", "HSE06": 0.69, "DD-r²SCAN": 0.75, "HISS": 0.82, "r²SCAN": 0.53}, {"member": "Ir_Ga in crystalline InGaZnO₄, with Ga and Zn ordered in rows", "note": "r²SCAN's rests on an extended curve.", "HSE06": 0.79, "DD-r²SCAN": 0.86, "HISS": 0.93}, {"member": "Ir_Ti in rutile TiO₂", "note": "Its own record has further notes. r²SCAN's rests on an extended curve.", "HSE06": 0.62, "HISS": 0.89, "r²SCAN": 0.51}, {"member": "Ir_Zr in monoclinic ZrO₂", "note": "Its own record has further notes. HSE06's, DD-r²SCAN's and r²SCAN's rest on an extended curve.", "HISS": 1.32, "r²SCAN": 0.88}, {"member": "Ir_Al in α-Al₂O₃", "note": "r²SCAN's rests on an extended curve.", "HSE06": 0.94, "DD-r²SCAN": 1.05, "HISS": 1.06, "r²SCAN": 0.79}]}, {"quantity": "the classical barrier to capturing an electron, in eV, where the level is in the gap and the curves give one under 2.5", "methods_and_checks": ["DFT, in supercells of 120 to 224 sites, with the screened hybrid HSE06, r²SCAN with 1/ε∞ of exact exchange (DD-r²SCAN), the middle-range hybrid HISS and plain r²SCAN. Each has its own band edges and its own curves, along the line between the two charges' minima. A small v is a vacancy. These missed their lab check: half of 16 in HSE06 were 0.12 to 2.3 eV where the measured activation energy is under 0.09, so a high one doesn't show that the real capture is slow."], "members": [{"member": "Ir_Zn in wurtzite ZnO", "note": "HSE06's, DD-r²SCAN's and HISS's rest on an extended curve.", "HSE06": 0.08}, {"member": "Ir_In in bixbyite In₂O₃", "note": "It lies on site 1 of In's 2 kinds (6 O at a mean 2.18 Å in the crystal). Its own record has further notes. HSE06's, DD-r²SCAN's and HISS's rest on an extended curve."}, {"member": "Ir_Ga in crystalline InGaZnO₄, with Ga and Zn ordered in rows"}, {"member": "Ir_Ti in rutile TiO₂", "note": "Its own record has further notes."}, {"member": "Ir_Zr in monoclinic ZrO₂", "note": "Its own record has further notes. HSE06's is over 2.5."}, {"member": "Ir_Al in α-Al₂O₃", "note": "HSE06's is over 2.5."}]}, {"quantity": "the classical barrier to capturing a hole, in eV, where the level is in the gap and the curves give one under 2.5", "methods_and_checks": ["DFT, in supercells of 120 to 224 sites, with the screened hybrid HSE06, r²SCAN with 1/ε∞ of exact exchange (DD-r²SCAN), the middle-range hybrid HISS and plain r²SCAN. Each has its own band edges and its own curves, along the line between the two charges' minima. A small v is a vacancy. These missed their lab check: half of 16 in HSE06 were 0.12 to 2.3 eV where the measured activation energy is under 0.09, so a high one doesn't show that the real capture is slow."], "members": [{"member": "Ir_Zn in wurtzite ZnO", "HSE06": 0.04, "DD-r²SCAN": 0.0, "HISS": 0.01}, {"member": "Ir_In in bixbyite In₂O₃", "note": "It lies on site 1 of In's 2 kinds (6 O at a mean 2.18 Å in the crystal). Its own record has further notes.", "HSE06": 0.05, "DD-r²SCAN": 0.0, "HISS": 0.03}, {"member": "Ir_Ga in crystalline InGaZnO₄, with Ga and Zn ordered in rows", "DD-r²SCAN": 0.03}, {"member": "Ir_Ti in rutile TiO₂", "note": "Its own record has further notes. HISS's and r²SCAN's rest on an extended curve.", "HSE06": 0.02, "DD-r²SCAN": 0.01, "HISS": 0.03, "r²SCAN": 0.08}, {"member": "Ir_Zr in monoclinic ZrO₂", "note": "Its own record has further notes. DD-r²SCAN's rests on an extended curve.", "DD-r²SCAN": 0.05, "HISS": 0.06}, {"member": "Ir_Al in α-Al₂O₃", "DD-r²SCAN": 0.0, "HISS": 0.08}]}]}